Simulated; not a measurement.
{"formula": "Mn2CrS6", "space_group": "C2/m", "property": "magnetic ground state among collinear orders", "method": {"name": "r²SCAN+rVV10", "program": "dft", "known_error": "On metals of V to Ni other than oxides and halides in our tests, it told rightly whether a magnet has a net moment or is an antiferromagnet in 82 of 96, made strong magnets' net moments 14% too large on average, and gave moments to 13 of 22 that have no magnetic order. Its competing phases and elements may have used one too. Put on one zero, their energies agreed within 0.13 meV per atom in nine of ten, but about one magnetic run in fifty ended in another state."}, "notes": ["The moments are spins alone, and a site's is that within a sphere whose radius is about 0.4 of its atom's shortest bond.", "A label such as S1 counts that element's sites, in the structure's order.", "The polarisation is averaged over about 0.1 eV.", "Moments that are too large can reverse the polarisation's sign, as they do in iron.", "In our tests, without rVV10, r²SCAN made most magnetic metals' net moments too large, a few by over half. A weak moment can be several times too large, and even a large one may not be real.", "Without a U, r²SCAN+rVV10 can turn an insulating sulfide or selenide with moments into a metal, as r²SCAN did GaV₄S₈ in our tests, though most such metals had no gap in HSE06 either."], "caution": "Some of these results are doubtful; see the notes after them.", "values": {"magnetic_order": "ferromagnetic", "kind_of_order_is_decided_in_this_method": true, "net_moment_μB_per_formula_unit": 8.07, "magnetisation_T": 0.57, "site_moments_μB": {"Mn": 3.01, "Cr": 2.56, "S1": -0.14, "S2": -0.16, "S3": -0.18}, "spin_polarisation_at_fermi_level_percent": 66, "list_of_orders": [{"order": "parallel spins", "energy_meV_per_magnetic_atom": 0}, {"order": "spins opposed in none of the Cr–Cr pairs at 3.35 Å, none of the Cr–Mn pairs at 3.35 Å, none of the Mn–Mn pairs at 3.35 Å and all at 5.94 Å", "energy_meV_per_magnetic_atom": 7.8}, {"order": "spins opposed in none of the Cr–Cr pairs at 3.35 Å, none of the Cr–Mn pairs at 3.35 Å, half of the Mn–Mn pairs at 3.35 Å and none at 5.94 Å", "energy_meV_per_magnetic_atom": 17.1}, {"order": "Cr opposed to Mn (spins opposed in none of the Cr–Cr pairs at 3.35 Å, all of the Cr–Mn pairs at 3.35 Å, none of the Mn–Mn pairs at 3.35 Å and none at 5.94 Å)", "energy_meV_per_magnetic_atom": 42}, {"order": "spins opposed in all of the Cr–Cr pairs at 3.35 Å, half of the Cr–Mn pairs at 3.35 Å, 3/4 of the Mn–Mn pairs at 3.35 Å and all at 5.94 Å", "energy_meV_per_magnetic_atom": 52}]}, "structure": {"cell": {"a": 14.836, "b": 3.344, "c": 6.859, "beta": 104.89}, "sites": [["Mn", "4i", 0.3339, 0, 0.6666], ["Cr", "2a", 0, 0, 0], ["S", "4i", 0.1653, 0, 0.096], ["S", "4i", 0.1698, 0, 0.5728], ["S", "4i", 0.4956, 0, 0.7538]], "relaxed_in": "r²SCAN+rVV10", "starting_structure": "a calculated one from the Alexandria database"}, "ground_state": {"method": "r²SCAN+rVV10", "program": "dft", "energy_above_hull_meV_per_atom": 48}, "notes_on_the_results": {"notes": ["By their coarse meshes of k-points, the list's energies can be several meV off.", "This is the lowest state found from 19 collinear starts. The list's distances and energies, per Mn or Cr atom, are from rougher runs with fewer k-points, on the structure relaxed from parallel spins. With the two compared states relaxed and with the full k-points, the best other state lies 7.5 meV per Mn or Cr atom higher. The list leaves out further states, from +21 up.", "It isn't a half-metal: the minority spin has a gap of 0.56 eV, but the Fermi level lies 0.10 eV below it."]}}